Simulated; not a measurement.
{"formula": "Ta2PtTe6", "space_group": "C2/m", "property": "plasma frequency and Fermi velocity", "method": {"name": "r²SCAN+rVV10", "program": "The DFT code and BoltzTraP2 26.3.1", "known_error": "In our tests on 28 metals, its plasma frequencies missed the measured ones by 13% in the median and were mostly too high, most of all in the magnets Fe and FeSn, at 1.7 and 2.6 times the measured."}, "notes": ["BoltzTraP2 interpolated the bands from 663 irreducible k-points. The sums over the Fermi surface are at 300 K, without spin–orbit coupling. The plasma frequency is Drude's, unscreened. All electrons are taken to have one mean free path λ, which isn't calculated. Correlations that make electrons heavier are left out."], "values": {"plasma_frequency_eV": 1.93, "rms_fermi_velocity_1e5_m_per_s": 4.2, "resistivity_times_mean_free_path_1e-16_ohm_m2": 58.8, "lowest_plasma_frequency_eV": 0.55, "highest_plasma_frequency_eV": 2.97, "resistivity_times_mean_free_path_along_best_axis_1e-16_ohm_m2": 26.7, "resistivity_times_mean_free_path_along_worst_axis_1e-16_ohm_m2": 476}, "structure": {"cell": {"a": 13.714, "b": 3.589, "c": 11.301, "beta": 117.19}, "sites": [["Pt", "2a", 0, 0, 0], ["Ta", "4i", 0.3261, 0, 0.7137], ["Te", "4i", 0.0009, 0, 0.2333], ["Te", "4i", 0.2146, 0, 0.1233], ["Te", "4i", 0.3375, 0, 0.4595]], "relaxed_in": "r²SCAN+rVV10", "starting_structure": "a calculated one from the Open Quantum Materials Database"}, "ground_state": {"method": "r²SCAN+rVV10", "program": "dft", "energy_above_hull_meV_per_atom": 47, "magnetic_order": "none"}, "notes_on_the_results": {"notes": ["The plasma frequency is 2.97 eV along b, 1.45 at 14° from the normal to the ab plane and 0.55 at 14° from a, with a root mean square of 1.93. On their own k-mesh, these sums have 0.22 states per eV and atom at the Fermi level.", "The resistivity times λ is 26.7 × 10⁻¹⁶ Ω m² along b, 86.9 at 13° from the normal to the ab plane and 476 at 13° from a, with a harmonic mean of 58.8."]}, "run_times": {"this_property": ["r²SCAN+rVV10 single point with band energies, 5 runs (9 atoms, 225 k-points): from 12 s (bands at 96 k-points) to 27 s (bands at 663 k-points) on 16 vCPUs (AMD EPYC), summing to 1.7 min.", "BoltzTraP2, band interpolation and Boltzmann transport, 3 runs (9 atoms, 4 bands): from 2 s (239 irreducible k-points) to 4 s (663 irreducible k-points) on 4 vCPUs (AMD EPYC), summing to 9 s.", "Together these used 28 vCPU-minutes."]}}